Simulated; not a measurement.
{"formula": "Cr2Pu3N6", "space_group": "I4/mmm", "property": "magnetic ground state among collinear orders", "method": {"name": "r²SCAN", "program": "dft", "known_error": "On compounds of Ce, Yb and the actinides in our tests, it told rightly whether a magnet has a net moment or is an antiferromagnet in 29 of 41, and gave moments to 30 of 43 that have no magnetic order."}, "notes": ["The moments are spins alone, and a site's is that within a sphere whose radius is about 0.4 of its atom's shortest bond.", "A label such as Pu1 counts that element's sites, in the structure's order.", "The values with spin–orbit coupling rest on a further run, with no atom moved and the spins started along c. All the others leave it out. A small change in an actinide's spin doesn't show that the coupling matters little.", "A partly filled 5f shell has several states in r²SCAN, and a calculation can end in one that is up to 0.1 eV per atom above the lowest, with another gap and another ranking of the magnetic orders. In our tests, r²SCAN's volumes for metals with moments on plutonium ran from 6% too small to 10% too large.", "The moments on plutonium are the spins alone, without the orbital moment, which opposes the spin and is usually as large or larger. The real moments on plutonium, and their order, may be quite different, and in many such metals they vanish. With five 5f electrons plutonium's real moment is about 1 μB at most, and with six it is zero, so a larger spin here doesn't mean a larger real moment.", "The fillings of the 5f orbitals in these states weren't compared, so some of the difference between them may not be a coupling of the spins.", "Plain r²SCAN's moments in the antiferromagnetic metals that we tested were about right where the measured ones are large, but 1 to 2 μB too high where those are about 2 μB or less. Plain r²SCAN also gives moments, small or large, to many metals that have no magnetic order.", "DFT can miss strong correlation in the 5f bands of plutonium, so the real states at the Fermi level may be quite different."], "caution": "Some of these results are doubtful; see the notes after them.", "structure": {"cell": {"a": 3.804, "c": 18.563}, "sites": [["Cr", "4e", 0, 0, 0.3968], ["Pu", "2a", 0, 0, 0], ["Pu", "4e", 0, 0, 0.1783], ["N", "4e", 0, 0, 0.2979], ["N", "8g", 0, 0.5, 0.0841]], "relaxed_in": "r²SCAN", "starting_structure": "a calculated one from the Alexandria database"}, "values": {"magnetic_order": "antiferromagnetic", "kind_of_order_is_decided_in_this_method": true, "net_moment_μB_per_formula_unit": 0.0, "site_moments_μB": {"Cr": [1.6, -1.6], "Pu1": [4.06, -4.06], "Pu2": [3.82, -3.82], "N1": [0.07, -0.07], "N2": [0.03, -0.03]}, "with_spin_orbit": {"sizes_of_spin_moments_μB": {"Cr": 1.63, "Pu": {"from": 3.59, "to": 3.85}}}, "without_it_on_the_same_k_points": {"sizes_of_spin_moments_μB": {"Cr": 1.6, "Pu": {"from": 3.82, "to": 4.07}}}, "list_of_orders": [{"order": "the ground state's order (spins opposed in all of the Cr–Pu2 pairs at 3.06 Å, all of the Pu1–Pu2 pairs at 3.33 Å, none of the Cr–Cr pairs at 3.81 Å, all of the Pu1–Pu2 pairs at 5.06 Å and none of the Pu2–Pu2 pairs at 5.38 Å)", "energy_meV_per_magnetic_atom": -29}, {"order": "spins opposed in half of the Cr–Pu2 pairs at 3.06 Å, all of the Pu1–Pu2 pairs at 3.33 Å, half of the Cr–Cr pairs at 3.81 Å, half of the Pu1–Pu2 pairs at 5.06 Å and all of the Pu2–Pu2 pairs at 5.38 Å", "energy_meV_per_magnetic_atom": -1.5}, {"order": "parallel spins", "energy_meV_per_magnetic_atom": 0}, {"order": "Cr opposed to Pu (spins opposed in all of the Cr–Pu2 pairs at 3.06 Å, none of the Pu1–Pu2 pairs at 3.33 Å, none of the Cr–Cr pairs at 3.81 Å, none of the Pu1–Pu2 pairs at 5.06 Å and none of the Pu2–Pu2 pairs at 5.38 Å)", "energy_meV_per_magnetic_atom": 115}]}, "ground_state": {"method": "r²SCAN", "program": "dft", "energy_above_hull_meV_per_atom": 0}, "notes_on_the_results": {"notes": ["By their coarse meshes of k-points, the list's energies can be several meV off.", "Spins are opposed in all of the Cr–Pu2 pairs at 3.03 Å and in none of the Cr–Pu1 pairs at 3.30 Å. The pairs that N bridges at over 140° are Cr–N–Cr at 3.80 Å (159°), all parallel; Cr–N–Pu at 4.06 Å (180°), all parallel; and Pu–N–Pu at 5.04 Å (177°) and 5.38 Å (161°), 2/3 opposed.", "This is the lowest state found from 30 collinear starts. The list's distances and energies, per Cr or Pu atom, are from rougher runs with fewer k-points, on the structure relaxed from parallel spins. With the two compared states relaxed and with the full k-points, this state lies 37 meV per Cr or Pu atom below parallel spins. The list leaves out further states, from +0.1 up."]}}